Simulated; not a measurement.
{"formula": "La2SnSi", "space_group": "Amm2", "property": "magnetic ground state among collinear orders", "method": {"name": "r²SCAN", "program": "dft", "known_error": "On metals with no moment on V to Ni or in an f shell in our tests, it told rightly whether a magnet has a net moment or is an antiferromagnet in 4 of 7, gave moments to 7 of 18 that have no magnetic order, and made weak magnets' moments several times too large. Its competing phases and elements may have used any of our builds. Put on one zero, their energies agreed within 0.13 meV per atom in nine of ten, but about one magnetic run in fifty ended in another state."}, "notes": ["The moments are spins alone, and a site's is that within a sphere whose radius is about 0.4 of its atom's shortest bond.", "A label such as La2 counts that element's sites, in the structure's order.", "The values leave out spin–orbit coupling."], "caution": "Some of these results are doubtful; see the notes after them.", "values": {"magnetic_order": "ferromagnetic", "kind_of_order_is_decided_in_this_method": false, "net_moment_μB_per_formula_unit": 0.15, "magnetisation_T": 0.015, "site_moments_μB": {"La2": 0.03, "La4": 0.04}, "spin_polarisation_at_fermi_level_percent": -9, "list_of_orders": [{"order": "parallel spins", "energy_meV_per_magnetic_atom": -3.1}, {"order": "no moments", "energy_meV_per_magnetic_atom": 0}]}, "structure": {"cell": {"a": 6.955, "b": 4.709, "c": 14.188}, "sites": [["La", "2a", 0, 0, 0], ["La", "2a", 0, 0, 0.2575], ["La", "2b", 0.5, 0, 0.0922], ["La", "2b", 0.5, 0, 0.8059], ["Sn", "4c", 0.2935, 0, 0.4398], ["Si", "4c", 0.1809, 0, 0.639]], "relaxed_in": "r²SCAN", "starting_structure": "a calculated one from the Alexandria database"}, "ground_state": {"method": "r²SCAN", "program": "dft", "energy_above_hull_meV_per_atom": 38}, "notes_on_the_results": {"notes": ["By their coarse meshes of k-points, the list's energies can be several meV off.", "The polarisation is averaged over about 0.1 eV, and is negative since it favours the minority spin.", "The magnetic order is undecided, since the lowest states are too close to rank with confidence. The values are for one of them. DFT often gives a metal weak moments that the real one lacks, so this one's may not be real.", "This is the lowest state found from ten collinear starts. The list's distances and energies, per magnetic atom, are from rougher runs with fewer k-points, on the structure relaxed from parallel spins. With the full k-points, and relaxed only where that promised a gain, the best other state lies 0.4 meV per magnetic atom higher. Most of the moment lies outside the spheres of the atoms that count as magnetic, so these energies aren't couplings between those atoms' spins. The atoms that count as magnetic here are half of the La.", "Its states at the Fermi level have no value with spin–orbit coupling, since the ground state and the further runs with it and without it don't all have the same net moment, which may or may not be the coupling's doing."]}}